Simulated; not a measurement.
{"formula": "In3AsS3", "space_group": "Cm", "property": "band gap", "method": {"name": "HSE06, without phonons or spin–orbit coupling, but for the values that name the coupling", "program": "dft", "known_error": "In our tests on 150 semiconductors to which it gave 1 to 4 eV, HSE06 missed the measured gap by 0.3 eV on average, and was up to about 1 eV too narrow in ionic ones."}, "notes": ["Coordinates of k are in the reciprocal axes of the conventional cell."], "structure": {"cell": {"a": 13.635, "b": 4.058, "c": 7.06, "beta": 101.59}, "sites": [["In", "2a", 0, 0, 0], ["In", "2a", 0.2192, 0, 0.7627], ["In", "2a", 0.4801, 0, 0.4857], ["As", "2a", 0.4142, 0, 0.8036], ["S", "2a", 0.1797, 0, 0.0798], ["S", "2a", 0.6669, 0, 0.5459], ["S", "2a", 0.917, 0, 0.2902]], "relaxed_in": "r²SCAN+rVV10", "starting_structure": "a calculated one, made by putting other elements into a structure from the Materials Project or the Crystallography Open Database and relaxing it with the learned potential PET-OMat"}, "values": {"band_gap_eV": 1.25, "gap_type": "indirect", "valence_top_at": "zone-boundary point k = (1, 0, 0)", "conduction_bottom_at": "Γ", "least_direct_gap_eV": 1.31, "least_direct_gap_at": "Γ", "band_gap_with_spin_orbit_eV": 1.25}, "ground_state": {"method": "r²SCAN+rVV10", "program": "dft", "energy_above_hull_meV_per_atom": 73, "band_gap_eV": 0.74, "magnetic_order": "none"}, "notes_on_the_results": {"notes": ["Spin–orbit coupling doesn't change the gap in r²SCAN on this structure, and so is taken not to change HSE06's."]}, "run_times": {"this_property": ["HSE06 single point with band energies (7 atoms, 80 k-points, bands at 2 k-points): 25 s on 16 vCPUs (AMD EPYC).", "r²SCAN single point, 2 runs (7 atoms): 7 s (60 k-points) and 16 s (225 k-points) on 4 vCPUs (AMD EPYC).", "r²SCAN single point with band energies (7 atoms, 128 k-points, bands at 181 k-points): 12 s on 16 vCPUs (AMD EPYC).", "r²SCAN single point with band energies (7 atoms, 128 k-points, bands at 16 k-points): 18 s on 4 vCPUs (AMD EPYC).", "r²SCAN+SOC single point with band energies (7 atoms, 80 k-points, with a search for the band edges over many further k-points): 27 s on 16 vCPUs (AMD EPYC).", "Together these used 20 vCPU-minutes.", "Of these, the runs added for a study of the band edges with spin–orbit coupling (methods run: r²SCAN, r²SCAN+SOC) used 13 vCPU-minutes.", "A calculation may also rest on runs that weren't added for it."]}}